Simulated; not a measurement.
{"formula": "ScMgSb", "space_group": "P4/nmm", "property": "plasma frequency and Fermi velocity", "method": {"name": "r²SCAN", "program": "The DFT code and BoltzTraP2 26.3.1", "known_error": "In our tests on 28 metals, its plasma frequencies missed the measured ones by 13% in the median and were mostly too high, most of all in the magnets Fe and FeSn, at 1.7 and 2.6 times the measured."}, "notes": ["BoltzTraP2 interpolated the bands from 147 irreducible k-points. The sums over the Fermi surface are at 300 K, without spin–orbit coupling. The plasma frequency is Drude's, unscreened. All electrons are taken to have one mean free path λ, which isn't calculated. Correlations that make electrons heavier are left out.", "These are the figures of the magnetic order that is given, and can change much with that order.", "The remaining notes are on the crystal's structure and ground state.", "r²SCAN can give a metal moments that are too large, or that the real one lacks, and can choose the wrong order."], "caution": "The crystal's structure or ground state is in some doubt; see the notes after the results.", "values": {"plasma_frequency_eV": 2.79, "rms_fermi_velocity_1e5_m_per_s": 3.72, "resistivity_times_mean_free_path_1e-16_ohm_m2": 25.8, "lowest_plasma_frequency_eV": 1.85, "highest_plasma_frequency_eV": 3.16, "resistivity_times_mean_free_path_along_best_axis_1e-16_ohm_m2": 21.4, "resistivity_times_mean_free_path_along_worst_axis_1e-16_ohm_m2": 43.5, "spin_polarisation_of_current_percent": 4}, "structure": {"origin_choice": 2, "cell": {"a": 4.463, "c": 7.215}, "sites": [["Sc", "2a", 0.75, 0.25, 0], ["Mg", "2c", 0.25, 0.25, 0.3257], ["Sb", "2c", 0.25, 0.25, 0.724]], "relaxed_in": "r²SCAN", "starting_structure": "a calculated one from the Alexandria database"}, "ground_state": {"method": "r²SCAN", "program": "dft", "energy_above_hull_meV_per_atom": 92, "magnetic_order": "ferromagnetic", "kind_of_order_is_decided_in_this_method": false}, "notes_on_the_results": {"notes": ["The plasma frequency is 3.16 eV in the ab plane and 1.85 along c, with a root mean square of 2.79.", "The resistivity times λ is 21.4 × 10⁻¹⁶ Ω m² in the ab plane and 43.5 along c, with a harmonic mean of 25.8.", "The mean plasma frequency is 2.01 eV for the majority spin and 1.93 eV for the minority spin, which add in squares. In these sums the two spins have 0.39 and 0.13 states per eV and atom, with root-mean-square velocities of 3.08 and 5.24 × 10⁵ m/s. With one relaxation time, the current's spin polarisation is 4%, in favour of the majority spin.", "The remaining notes are on the crystal's structure and ground state.", "The magnetic order is undecided, since the lowest states are too close to rank with confidence."]}, "run_times": {"this_property": ["r²SCAN single point with band energies, 3 runs (6 atoms, 800 k-points, spin-polarised): from 13 s (bands at 65 k-points) to 14 s (bands at 320 k-points) on 16 vCPUs (AMD EPYC), summing to 41 s.", "BoltzTraP2, band interpolation and Boltzmann transport, 2 runs (6 atoms, 8 bands): 4 s (65 irreducible k-points) and 4 s (147 irreducible k-points) on 4 vCPUs (AMD EPYC).", "Together these used 11 vCPU-minutes."]}}